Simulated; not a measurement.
{"formula": "MnV4S8", "space_group": "C2/m", "property": "a calculation that gave no result", "of": {"calculation": "a fit to the energies of spin orders", "settings": {"transition": "Néel"}}, "method": {"name": "a fit to the energies of spin orders, for the crystal as relaxed in r²SCAN", "program": "The DFT code for the ground state"}, "notes": ["The remaining notes are on the crystal's structure and ground state.", "r²SCAN can choose the wrong magnetic order, or give one to a crystal that really has none."], "caution": "The crystal's structure or ground state is in some doubt; see the notes after the results.", "structure": {"cell": {"a": 11.725, "b": 6.782, "c": 8.154, "beta": 134.43}, "sites": [["Mn", "2a", 0, 0, 0], ["V", "4h", 0, 0.2792, 0.5], ["V", "4i", 0.2751, 0, 0.0394], ["S", "4i", 0.0107, 0, 0.3178], ["S", "4i", 0.4487, 0, 0.6604], ["S", "8j", 0.2174, 0.2514, 0.1724]], "relaxed_in": "r²SCAN", "starting_structure": "a calculated one from the Alexandria database"}, "ground_state": {"method": "r²SCAN", "program": "dft", "energy_above_hull_meV_per_atom": 6, "magnetic_order": "antiferromagnetic"}, "notes_on_the_results": {"notes": ["The calculation in r²SCAN gave no ordering temperature. The couplings were to be fitted to the energies of collinear orders. 14 runs were made, in cells of up to 26 atoms, of which 7 are left out, for moments that changed their sizes or directions. The k-meshes have 48 to 96 points. The order's distortion, which is averaged out of the structure, is left out of these runs too. It lowers the calculated order, so the model can understate that order's stability and its ordering temperature. That leaves too few to fix the couplings, so there are no values. Spins that turn over or change size with their order don't follow a Heisenberg model.", "The remaining notes are on the crystal's structure and ground state.", "The crystal lies 6 meV per atom above another structure of this formula, one built by analogy in space group P-1.", "In its magnetic order, a distortion shifts atoms by up to 0.04 Å, which is averaged out in the structure that is given.", "Calculated moments can open a gap as narrow as this crystal's in one that is really a metal, as r²SCAN's do in TaSe₂, though a real gap may also be wider."]}, "run_times": {"this_calculation": ["r²SCAN single point, 14 runs (spin-polarised): from 9 s (13 atoms, 96 k-points) to 88 s (26 atoms, 50 k-points) on 16 vCPUs, summing to 8.5 min."]}}